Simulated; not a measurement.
{"formula": "Pd7Cu4Au", "space_group": "P-3m1", "property": "Bader charges", "method": {"name": "r²SCAN, with Bader's analysis of the density", "program": "our DFT code", "known_error": "In our tests on over 100 crystals, our DFT code's and VASP's mean charges of an element differed by 0.01 e in the median, and by about 0.3 e at most, in perchlorates, where our DFT code's match a calculation with all the electrons."}, "notes": ["Sites are numbered by element in the order of the structure's list, and are given only where an element's atoms differ by 0.05 e or more.", "A Bader charge is not an oxidation state: in a salt it's usually smaller, and in an alloy it also counts how the atoms share the space.", "Our own script averages the atoms' charges, and gives any maximum of the density on a bond between two like atoms of a non-metal or metalloid to those atoms.", "Electrons between the atoms, as in an electride, count as an atom's unless the density has a maximum there.", "The values leave out spin–orbit coupling."], "structure": {"cell": {"a": 4.3, "c": 10.628}, "sites": [["Pd", "1a", 0, 0, 0], ["Pd", "2c", 0, 0, 0.2498], ["Pd", "2d", "1/3", "2/3", 0.1433], ["Pd", "2d", "1/3", "2/3", 0.4013], ["Cu", "2d", "1/3", "2/3", 0.666], ["Cu", "2d", "1/3", "2/3", 0.9025], ["Au", "1b", 0, 0, 0.5]], "relaxed_in": "r²SCAN", "starting_structure": "a calculated one from the Alexandria database"}, "values": {"mean_charges_e": {"Pd": -0.12, "Cu": 0.27, "Au": -0.21}, "charges_of_unlike_sites_e": {"Pd1": -0.15, "Pd2": -0.11, "Pd3": -0.16, "Pd4": -0.08}, "mean_basin_volumes_Å3": {"Pd": 15.4, "Cu": 11.3, "Au": 17.0}}, "ground_state": {"method": "r²SCAN", "program": "our DFT code", "energy_above_hull_meV_per_atom": 58, "magnetic_order": "none"}, "run_times": {"this_property": ["Our DFT code, r²SCAN single point with Bader charges (12 atoms, 576 k-points): 62 s on 4 vCPUs (Intel Xeon)."]}}